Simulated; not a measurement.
{"formula": "TiCoSb", "space_group": "F-43m", "property": "point defect", "of": {"defect": "As on Sb's site"}, "method": {"name": "HSE06 supercell at one k-point, with the atoms held where r²SCAN left them after a search in PBEsol, and corrected for its size", "program": "VASP 6.6.1, with our DFT code for the band gap and the permittivities, and pydefect 0.10.1 for the correction", "known_error": "This sort of defect wasn't checked systematically, but donors' levels deeper than 0.1 eV were 0.3 eV from measured ones on average, and anion vacancies' 0.5 eV."}, "notes": ["An electron that might trap itself beside it wasn't sought. Only the nearest neighbours are listed, so longer bonds may be left out.", "HSE06 may make the gap of a non-magnetic compound of Co far too wide, as it does pyrite's by over 1 eV, so levels may lie nearer one edge or both than is given.", "The remaining notes are on the crystal's structure and ground state.", "The gap in r²SCAN is typically 20 to 30% too narrow, by our tests."], "values": {"host_band_gap_eV": 1.41, "stable_charges": [0], "transition_levels": []}, "structure": {"cell": {"a": 5.853}, "sites": [["Ti", "4a", 0, 0, 0], ["Co", "4c", 0.25, 0.25, 0.25], ["Sb", "4b", 0.5, 0.5, 0.5]], "relaxed_in": "r²SCAN", "starting_structure": "a calculated one from the Materials Project"}, "ground_state": {"method": "r²SCAN", "program": "our DFT code", "energy_above_hull_meV_per_atom": 0, "magnetic_order": "none"}, "notes_on_the_results": {"notes": ["Charges from +2 to −2 were calculated, in a supercell of 48 atoms whose images lie 10.1 Å apart. There, at one mean-value k-point, away from Γ, VASP relaxed 13 defect structures with PBEsol, and then, with r²SCAN, the best at each charge that the defect held. A relaxation stops, often at its first step in the second functional, once it is predicted to gain under 4 meV more in the first or 8 meV in the second, and that gain is counted. One that runs out of steps may have up to 50 meV left. The size correction (after Kumagai and Oba) uses a static permittivity of 29.", "VASP then ran HSE06 on one of the defect's structures and on the perfect cell, with the atoms held. Those are the states that were stable in r²SCAN or might become so, and the hybrid hasn't tested any other charge. The valence-band top is the perfect cell's highest level, moved by r²SCAN's step from its k-point to the true top, and the gap of 1.4 eV is HSE06's by our DFT code. These values leave out spin–orbit coupling, which narrows the ground state's gap by 0.02 eV.", "The defect is neutral at every Fermi level, with no level found in the gap. No positive state was found to be stable in the gap. No negative state was found to be stable in the gap.", "Counting from the valence-band top, the study from r²SCAN's energies, in the same gap, has no level in the gap.", "At a charge of 0, it has 4 Co at 2.45 Å and 6 Ti at 2.86 Å, where Sb had 4 Co at 2.53 Å and 6 Ti at 2.93 Å."]}, "run_times": {"this_property": ["Our DFT code, r²SCAN single point (3 atoms, 6×6×6 k-mesh): 4 s on 4 vCPUs (Intel Xeon 6975P-C).", "Our DFT code, HSE06 single point with band energies (3 atoms, 7×7×7 k-mesh, bands at 5 k-points): 44 s on 16 vCPUs (AMD EPYC).", "Our DFT code, r²SCAN single point with band energies (3 atoms, 7×7×7 k-mesh, bands at 4 k-points): 5 s on 4 vCPUs (AMD EPYC).", "Our DFT code, r²SCAN DFPT Γ-point phonons, permittivity and Born charges with their ground state (3 atoms, 7×7×7 k-mesh, further k-points of its own for the field's response): 8 s on 4 vCPUs (AMD EPYC).", "pydefect, finite-size charge corrections, 12 runs: 2 to 3 s each on 4 vCPUs (AMD EPYC), summing to 34 s.", "Its runs, timed or not, include those on the perfect crystal, and the semilocal search for the defect's structures."]}}